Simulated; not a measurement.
{"formula": "PdPtAg4", "space_group": "Pmmm", "property": "electric field gradients and quadrupole couplings", "method": {"name": "r²SCAN", "program": "our DFT code", "known_error": "These runs use's own PAW data, which differ from the ground state's."}, "notes": ["The gradients are for atoms at rest. Vzz is the tensor's principal value of largest size. A coupling is the size of eQVzz/h, for the isotope's tabulated quadrupole moment Q (Stone, IAEA, INDC(NDS)-0833, 2021). A site's number counts its element's sites in the structure's order.", "Spin–orbit coupling is left out, which can move the gradients at and beside Pt. In our tests it moved some heavy elements' by next to nothing, and Bi's in Bi₂Se₃ by over half.", "We haven't compared a gradient at Pt with measurement, so the known error doesn't cover it."], "caution": "Some of these results are doubtful; see the notes after them.", "structure": {"cell": {"a": 2.833, "b": 4.079, "c": 8.529}, "sites": [["Pd", "1a", 0, 0, 0], ["Pt", "1h", 0.5, 0.5, 0.5], ["Ag", "2q", 0, 0, 0.3344], ["Ag", "2t", 0.5, 0.5, 0.1645]], "relaxed_in": "r²SCAN", "starting_structure": "a calculated one from the Alexandria database"}, "values": {"sites": {"Pd": {"Vzz_1e21_V_per_m2": -0.86, "asymmetry": 0.29, "isotope": "105Pd", "quadrupole_coupling_size_MHz": 13.8, "highest_NQR_line_MHz": 4.06}, "Pt": {"Vzz_1e21_V_per_m2": -4.7, "asymmetry": 0.04, "Vzz_axis": "along a (towards a neighbouring Pt)"}, "Ag1": {"Vzz_1e21_V_per_m2": -1.9, "asymmetry": 0.66}, "Ag2": {"Vzz_1e21_V_per_m2": 1.82, "asymmetry": 0.87}}}, "ground_state": {"method": "r²SCAN", "program": "our DFT code", "energy_above_hull_meV_per_atom": 35, "magnetic_order": "none"}, "notes_on_the_results": {"notes": ["At Pt, a coarser mesh of k-points changes the gradient by 12%.", "By Löwdin's projections in our DFT code, Pt's d orbitals hold 9.30 electrons, and dxy + dx²−y² − (dxz + dyz)/2 − dz² is +0.09, with z along the axis of Vzz. These counts move charge from anions to cations, so they compare only between sites with like neighbours, and to about 0.03 electron. A positive imbalance makes Vzz more positive, but uneven p orbitals, which aren't counted, often outweigh it.", "The gradient at Pd and Pt is what is left of large parts that cancel. In our repeats of gradients over 0.3 × 10²¹ V/m² that passed our other checks, our DFT code's and VASP's sizes differed by over a quarter at 3 of 36 sites of Pd.", "At Pd, Ag1 and Ag2, a coarser mesh of k-points may change the gradient by up to a quarter, or by 0.04 × 10²¹ V/m² where it is small.", "Where the asymmetry is near 1, Vzz's sign and axis say little."]}, "run_times": {"this_property": ["Our DFT code, r²SCAN single point with electric field gradients (6 atoms, 3,920 k-points): 2.9 min on 4 vCPUs (Intel Xeon).", "Our DFT code, r²SCAN single point with electric field gradients on a coarser k-mesh as a check (6 atoms, 1,760 k-points): 57 s on 4 vCPUs (Intel Xeon).", "Our DFT code, r²SCAN single point (6 atoms, 864 k-points): 31 s on 4 vCPUs (AMD EPYC).", "Together these used 18 vCPU-minutes."]}}